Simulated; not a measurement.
{"formula": "BaCaCdSb2", "space_group": "Cmc2_1", "property": "phonon spectrum", "method": {"name": "harmonic phonons by finite displacements in r²SCAN+rVV10", "program": "The DFT code for the forces and phonopy 4.13 for the interpolation, with our own scripts for the force constants and sums", "known_error": "In our tests of r²SCAN on insulators without moments, the highest optical frequency at Γ, without any longitudinal shift, was typically 1.3% from the measured one (91 crystals) and the entropy at 298 K 1.2% (62), with nine in ten within about 6 and 4%, but one soft polar mode was 30% too low."}, "notes": ["The force constants are from frozen waves at 6 distinct wavevectors, on a superlattice that is at least 9 Å across.", "The LO–TO splitting is from Born charges and ε∞ found by perturbation theory with r²SCAN.", "On a superlattice under 10 Å across the displacements may be off by 5% or more, since it has few of the long waves on which they rest.", "The sums over the modes are given whether or not the crystal survives to each temperature, and leave out anharmonicity and thermal expansion.", "An instability between the calculated wavevectors could be missed, as could a weak one to a uniform strain.", "The Debye temperature is that of a Debye spectrum with the same mean frequency, and can lie far from the usual one, which rests on the sound waves.", "The dispersion's lines are in the reciprocal axes of the conventional cell, and run from Γ up to the wave that doubles the primitive cell. A point with * is interpolated, which is least sure for the lowest branches, and can make a real mode imaginary. At ζ = 0 the longitudinal modes have their shift for that direction. On a superlattice under 10 Å across, a low mode with * can be off by half or more, as one was in our test of HfVGe.", "Wavevectors q are in the reciprocal axes of the conventional cell. After ≡ comes the shortest equivalent one.", "The values leave out spin–orbit coupling.", "The remaining notes are on the crystal's structure and ground state.", "Without spin–orbit coupling, a narrow gap in r²SCAN+rVV10 of a compound of Sb, Te, Hg or Tl can be too wide as well as too narrow.", "With spin–orbit coupling a gap in r²SCAN+rVV10 is usually too narrow, so it needn't be nearer the real one than the gap without."], "values": {"has_imaginary_modes": false, "highest_frequency_cm-1": 219, "optical_frequencies_at_gamma_cm-1": [52, 53, 54, 56, 72, 74, 75, 77, 77, 83, 89, 102, 103, 106, 115, 118, 123, 126, 139, 146, 148, 156, 160, 170, 171, 176, 219], "frequencies_at_zone_boundary_cm-1": {"q = (1, 0, 0) ≡ (0, 1, 0)": [26, 38, 43, 43, 54, 58, 62, 65, 68, 74, 76, 80, 82, 85, 88, 105, 105, 121, 121, 125, 138, 144, 146, 148, 157, 162, 171, 176, 181, 217], "q = (0, 0, 1/2)": [37, 37, 41, 41, 52, 52, 65, 65, 76, 76, 82, 82, 89, 89, 98, 98, 108, 108, 123, 123, 132, 132, 148, 148, 167, 167, 170, 170, 200, 200], "q = (1, 0, 1/2) ≡ (0, 1, 1/2)": [43, 43, 49, 49, 63, 63, 68, 68, 69, 69, 79, 79, 89, 89, 92, 92, 106, 106, 124, 124, 138, 138, 147, 147, 167, 167, 169, 169, 198, 198], "q = (1/2, 1/2, 0)": [46, 49, 54, 60, 65, 65, 67, 69, 71, 77, 83, 83, 96, 98, 99, 105, 109, 120, 123, 126, 126, 134, 144, 145, 147, 159, 173, 174, 192, 200], "q = (1/2, 1/2, 1/2)": [48, 48, 56, 56, 61, 61, 68, 68, 78, 78, 81, 81, 101, 101, 109, 109, 113, 113, 126, 126, 130, 130, 145, 145, 164, 164, 177, 177, 180, 180]}, "dispersion_cm-1": {"(ζ, 0, 0)": {"ζ = 0": [0, 0, 0, 52, 53, 54, 55, 72, 74, 75, 77, 79, 83, 89, 102, 103, 106, 115, 118, 123, 126, 139, 146, 156, 159, 160, 170, 171, 196, 219], "ζ = 1/2*": [48, 49, 55, 55, 61, 66, 67, 69, 77, 78, 83, 83, 90, 97, 105, 106, 107, 121, 121, 126, 127, 134, 144, 145, 147, 158, 173, 174, 192, 201], "ζ = 1": [26, 38, 43, 43, 54, 58, 62, 65, 68, 74, 76, 80, 82, 85, 88, 105, 105, 121, 121, 125, 138, 144, 146, 148, 157, 162, 171, 176, 181, 217]}, "(0, ζ, 0)": {"ζ = 0": [0, 0, 0, 52, 53, 54, 56, 72, 74, 75, 77, 77, 83, 89, 102, 106, 112, 117, 118, 126, 128, 146, 148, 148, 156, 160, 170, 176, 182, 219], "ζ = 1/2*": [16, 23, 32, 46, 53, 58, 62, 64, 71, 76, 77, 81, 84, 86, 92, 105, 108, 119, 121, 125, 134, 146, 146, 148, 157, 161, 170, 176, 181, 218], "ζ = 1": [26, 38, 43, 43, 54, 58, 62, 65, 68, 74, 76, 80, 82, 85, 88, 105, 105, 121, 121, 125, 138, 144, 146, 148, 157, 162, 171, 176, 181, 217]}, "(0, 0, ζ)": {"ζ = 0": [0, 0, 0, 52, 53, 55, 57, 72, 74, 77, 77, 79, 83, 90, 102, 103, 106, 115, 123, 124, 129, 139, 146, 148, 156, 167, 171, 176, 180, 219], "ζ = 1/4*": [20, 23, 35, 49, 51, 55, 58, 71, 74, 76, 80, 81, 82, 91, 100, 104, 104, 111, 123, 125, 128, 137, 147, 148, 160, 168, 171, 174, 186, 214], "ζ = 1/2": [37, 37, 41, 41, 52, 52, 65, 65, 76, 76, 82, 82, 89, 89, 98, 98, 108, 108, 123, 123, 132, 132, 148, 148, 167, 167, 170, 170, 200, 200]}}, "density_of_states": {"bin_width_cm-1": 20, "percent_of_modes": [0, 3, 14, 18, 14, 11, 13, 9, 12, 4, 2]}, "mean_frequency_cm-1": 107, "mean_frequency_by_element_cm-1": {"Ba": 77, "Ca": 160, "Cd": 93, "Sb": 103}, "debye_temperature_of_the_mean_frequency_K": 206, "widest_gap_cm-1": 0, "zero_point_energy_meV_per_atom": 20.0, "vibrational_free_energy_meV_per_atom": {"50 K": 19, "100 K": 12, "200 K": -17, "298 K": -57, "600 K": -226, "1000 K": -509}, "vibrational_entropy_J_per_K_mol_atoms": {"50 K": 7.7, "100 K": 19.3, "200 K": 34.6, "298 K": 44.2, "600 K": 61.4, "1000 K": 74.1}, "isochoric_heat_capacity_J_per_K_mol_atoms": {"50 K": 12.7, "100 K": 20.2, "200 K": 23.6, "298 K": 24.3, "600 K": 24.8, "1000 K": 24.9}, "isochoric_specific_heat_at_298_K_J_per_g_K": 0.228, "mean_on_site_force_constant_N_per_m": {"Ba": 53, "Ca": 64, "Cd": 68, "Sb": 86}, "rms_displacement_along_one_axis_at_298_K_Å": {"Ba": 0.115, "Ca": 0.11, "Cd": 0.117, "Sb": 0.102}, "rms_displacement_along_one_axis_at_0_K_Å": {"Ba": 0.042, "Ca": 0.054, "Cd": 0.044, "Sb": 0.04}, "rms_displacement_by_axis_at_298_K_Å": {"Ba": {"a": 0.107, "b": 0.103, "c": 0.133}, "Ca": {"a": 0.107, "b": 0.121, "c": 0.101}, "Cd": {"a": 0.107, "b": 0.114, "c": 0.128}, "Sb": {"a": 0.093, "b": 0.101, "c": 0.111}}}, "structure": {"cell": {"a": 4.733, "b": 18.704, "c": 7.415}, "sites": [["Ba", "4a", 0, 0.1978, 0], ["Ca", "4a", 0, 0.0206, 0.3007], ["Cd", "4a", 0, 0.406, 0.132], ["Sb", "4a", 0, 0.1663, 0.5169], ["Sb", "4a", 0, 0.4413, 0.5195]], "relaxed_in": "r²SCAN+rVV10", "starting_structure": "a calculated one from the Open Quantum Materials Database"}, "ground_state": {"method": "r²SCAN+rVV10", "program": "dft", "energy_above_hull_meV_per_atom": 0, "magnetic_order": "none"}, "notes_on_the_results": {"notes": ["The optical frequencies at Γ are without the shift of the longitudinal modes, which takes none above the highest.", "The zone's boundary is listed only where a wave doubles the cell. The softest mode there has 52% of its kinetic energy on Sb and 32% on Cd, and moves the atoms mostly along c.", "The spectrum has no gap wider than 6 cm⁻¹."]}, "run_times": {"this_property": ["r²SCAN+rVV10 single point (10 atoms, 192 k-points): 33 s on 4 vCPUs (AMD EPYC).", "r²SCAN+rVV10 single point, 80 runs: from 13 s (10 atoms, 192 k-points) to 1.7 min (20 atoms, 96 k-points) on 16 vCPUs, summing to 65 min.", "r²SCAN DFPT permittivity and Born charges with their ground state (10 atoms, 80 k-points, 270-point k-mesh for the density and further k-points of its own for the field's response): 4.1 min on 16 vCPUs (Intel Xeon).", "phonopy, phonon spectrum and thermal properties from given force constants (10 atoms): 2 s on 4 vCPUs (AMD EPYC).", "phonopy, phonon density of states from given force constants (10 atoms): 1 s on 4 vCPUs (AMD EPYC).", "phonopy, phonon dispersion from given force constants (10 atoms): 1 s on 4 vCPUs (AMD EPYC).", "Together these used 18 vCPU-hours."]}}